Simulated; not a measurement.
{"step": "AlCl3F* → AlCl2F* + Cl*", "face": "Al₃Ta(110)", "about": "Part of a network of reactions for the thermal atomic layer deposition of Al3Ta on itself. The slab was cut from the crystal at rev-vdW-DF2's lattice (a = 3.846, c = 8.550 Å), and is 8.1 Å thick, with its lowest 57% of atoms held and Al outermost. In rev-vdW-DF2 it had the lowest surface energy of 23 endings of 9 low-index faces that aren't polar, each in its smallest cell, at chemical potentials midway between those of the film's equilibria with its two neighbouring solids. In rev-vdW-DF2's tests of this slab with Cl, CO and an adatom, a finer k-mesh than the energies' moved an energy of adsorption by up to 0.01 eV (0.7%), a wider cell (where the site was the same) by 0.01 eV (0.6%), and more held layers by 0.04 eV (2.3%), where the percentages are of those energies' mean size.", "method": "Plane-wave PAW DFT in our DFT code. rev-vdW-DF2 made the structures and vibrations, from starts that learned potentials proposed, and r²SCAN+rVV10, optB88-vdW and RPBE are single points on those structures. optB88-vdW is close kin to rev-vdW-DF2, so their agreement shows little, and RPBE has no dispersion, so it binds large fragments too weakly. A star marks what is adsorbed. Each fragment is alone in its cell on a clean face, where a film that grows is crowded and rough. Energies are electronic, with no zero-point energy unless they say so. The slab is Al66Ta18, with its lowest 48 atoms held, in a cell of 1.40 nm² by 25 Å, with a dipole correction. Its k-mesh is 2×2 shifted for structures and 3×3 for energies, which are extrapolated from a Gaussian smearing of 0.2 eV. Each energy had a search for lower electronic states. rev-vdW-DF2's also tested for a magnet, and the other methods have spin only where it found one. Wavenumbers are with the slab held still, so by the reduced mass the stretch of a bond to one of its atoms is too low, by up to about half where that atom is much the lighter. Reactants and products are each at their lowest found, and apart, from runs that aren't among those timed here. Atoms count as bonded within 1.22 times the sum of their covalent radii plus 0.1 Å, and hollows of different stacking aren't told apart.", "search": "The learned potential PET-MAD began 18 scans and 40 guesses with the bonds half made, and refined the lowest, which it also tried at 24 other places. Another learned potential climbed from 32 copies of the lowest tops. DFT tried 3 of the lowest paths, and a lower one may exist. Moves between sites and conformers are taken to be faster than the step. One calculator jumped between all these structures, which is the likely cause of any warning on its trajectory's energy.", "known_errors": ["Against 15 barriers of small molecules on Ru, Rh, Ir and NiAl, derived from measurements (three are those of functionals that match molecular beams, one of them RPBE), the mean absolute error was 0.41 eV (46% of the mean size) in rev-vdW-DF2, 0.50 (55%) in r²SCAN+rVV10, 0.35 (39%) in optB88-vdW and 0.16 (18%) in RPBE. On average rev-vdW-DF2 put the 7 from the gas 0.56 eV (77%) too low, the 5 splittings on the surface 0.29 eV (31%) too low and the 3 recombinations 0.28 eV (22%) too high. In rev-vdW-DF2, 29 differences between them of over 0.2 eV (0.87 on average) were 58% off, and 86% had the right sign. So rev-vdW-DF2 missed our pass mark (0.2 eV and 25%, with differences under 50% off and 85% right in sign). RPBE met it. Trends between faces are barely tested. No measured case had a halogen, a precursor or a large ligand, or was on Mo or a silicide.", "In all 26 whole reactions that were checked against tabulated enthalpies (of metal halides, carbonyls and RuO₄), all four methods put the way from the gaseous precursor to the film too far uphill, by a mean 1.6 to 1.9 eV a molecule (47% to 57% of the mean size). Their spread doesn't show this error, and how it's shared among the steps is unknown.", "A random 162 steps were searched again on PET-MAD alone, about three times as hard and from another seed. In rev-vdW-DF2 its top was over 0.1 eV lower (about 14% of a typical barrier) in 24, and that much higher in 11. Only 10 of the lower ones were converged saddles that lead to the products, and those were at most 0.5 eV lower.", "As a test of the program alone, VASP made r²SCAN+rVV10 single points on the same structures for 1099 steps of smaller fragments without spin. Its barriers differed from our DFT code's by a mean 0.004 eV (0.6% of their mean size), and by at most 0.03."], "outcome": "The top is a saddle that was converged on DFT's forces, with a negative curvature along its mode. DFT relaxations from its two sides gave the structures before and after it. Those could stop at 0.05 eV/Å, so either may be a shelf and no true minimum.", "top_above_the_reactants_eV": {"rev-vdW-DF2": 0.02, "r²SCAN+rVV10": 0.03, "optB88-vdW": 0.01, "RPBE": 0.0, "range": "0.03 eV, of values near zero (0.02 eV without RPBE)"}, "reaction_energy_eV": {"rev-vdW-DF2": -0.1, "r²SCAN+rVV10": -0.09, "optB88-vdW": -0.12, "RPBE": -0.26, "range": "0.17 eV, 119% of their mean size (0.03 eV without RPBE)", "signs": "agree"}, "rates": {"about": "By transition-state theory, at kT/h over the highest in free energy of the top and the two sides, with no tunnelling, diffusion or count of equivalent paths. Where two fragments meet, a constant is per site, and is to be multiplied by both coverages. The adsorbate's atoms vibrate harmonically on a rigid slab, with imaginary modes and those under 50 cm⁻¹ raised to that, which understates the entropy of what is loosely bound.", "°C": [200, 300, 400], "forward": {"rev-vdW-DF2_zero_point_change_to_the_top_eV": 0.0, "rev-vdW-DF2_prefactor_over_the_top_at_300_°C_per_s": "2.8e+12", "log10_rate_constant_per_s": {"rev-vdW-DF2": [12.3, 12.3, 12.3], "r²SCAN+rVV10": [12.2, 12.2, 12.3], "optB88-vdW": [12.3, 12.4, 12.4], "RPBE": [12.5, 12.5, 12.5], "range": [0.3, 0.3, 0.2], "range_without_RPBE": [0.1, 0.2, 0.1]}}, "backward": {"rev-vdW-DF2_zero_point_change_to_the_top_eV": 0.0, "rev-vdW-DF2_prefactor_over_the_top_at_300_°C_per_s": "6.6e+11", "log10_rate_constant_per_s": {"rev-vdW-DF2": [10.5, 10.8, 10.9], "r²SCAN+rVV10": [10.6, 10.8, 11.0], "optB88-vdW": [10.4, 10.7, 10.9], "RPBE": [9.0, 9.5, 9.9], "range": [1.6, 1.3, 1.1], "range_without_RPBE": [0.2, 0.1, 0.1]}}}, "in_rev-vdW-DF2": {"apart": {"AlCl3F*": "Al to 4 Al and 1 Ta; Cl to 1 Al (×3); F to 1 Al", "AlCl2F*": "Al to 4 Al and 1 Ta; Cl to 1 Al; F to 1 Al", "Cl*": "Cl to 2 Al"}, "along_the_path": {"before": {"eV_against_the_top_on_the_structures_mesh": -0.02, "parting_Al1–Cl3_Å": 2.54, "bonded": "Al to 4 Al and 1 Ta; Cl to 1 Al (×3); F to 1 Al"}, "top": {"eV_against_the_top_on_the_structures_mesh": 0.0, "parting_Al1–Cl3_Å": 2.97, "bonded": "Al to 4 Al and 1 Ta; Cl to 1 Al (×3); F to 1 Al"}, "after": {"eV_against_the_top_on_the_structures_mesh": -0.1, "parting_Al1–Cl3_Å": 3.68, "bonded": "Al to 3 Al and 1 Ta; Cl to 1 Al (×2); Cl to 2 Al; F to 1 Al"}}, "at_the_top": {"bonds_to_the_slab_Å": {"Al1–Ta(s)": [2.72], "Al1–Al(s)": [2.78, 2.89, 2.94, 3.09], "Cl2–Al(s)": [2.51], "Cl3–Al(s)": [2.24], "Cl4–Al(s)": [2.47], "F5–Al(s)": [1.87]}, "own_bonds_Å": {"Al1–Cl2": 2.27, "Al1–Cl4": 2.29, "Al1–F5": 1.88}, "bader_charge_e": -1.85, "bader_charges_e": {"Al1": 1.62, "Cl2": -0.84, "Cl3": -0.82, "Cl4": -0.84, "F5": -0.96}, "work_function_eV": {"clean": 4.01, "with_it": 4.61}, "d_band_centre_of_the_bonded_atoms_when_clean_eV": 0.47, "largest_move_of_a_slab_atom_Å": 0.12, "wavenumbers_cm-1": "32i 53 85 98 128 139 140 181 197 230 258 333 347 399 435", "structure_Å": "Al1 0.00 0.00 1.48; Cl2 1.28 1.57 2.50; Cl3 -1.98 2.04 2.30; Cl4 -1.55 -1.37 2.47; F5 1.23 -1.38 1.81; Ta(s) -0.16 0.14 -1.23; Al(s) 1.28 -2.02 0.06; Al(s) -1.56 2.29 0.11; Al(s) -1.57 -1.99 0.08; Al(s) 1.24 2.27 0.09"}}, "run_times": ["a search for a fragment's poses with the learned potential PET-MAD (89 atoms): 430 s on 16 vCPUs (AMD EPYC).", "a search for a step's saddles with the learned potential PET-MAD (89 atoms): 585 s on 16 vCPUs (AMD EPYC).", "rev-vdW-DF2 search for a saddle and its ends in our DFT code, with the learned potential PET-MAD choosing the steps (89 atoms): 1,293 s on 16 vCPUs (Intel Xeon).", "rev-vdW-DF2 relaxation of a slab in our DFT code (84 atoms): 35 s on 16 vCPUs (AMD EPYC).", "rev-vdW-DF2 single point on a slab in our DFT code, with a search for lower electronic states, 3 runs (84 to 89 atoms): 18 to 240 s each on 16 vCPUs (AMD EPYC).", "r²SCAN+rVV10 single point on a slab in our DFT code, with a search for lower electronic states, 2 runs (84 to 89 atoms): 126 to 191 s each on 16 vCPUs (AMD EPYC, Intel Xeon).", "optB88-vdW single point on a slab in our DFT code, with a search for lower electronic states, 2 runs (84 to 89 atoms): 29 to 45 s each on 16 vCPUs (AMD EPYC).", "RPBE single point on a slab in our DFT code, with a search for lower electronic states, 2 runs (84 to 89 atoms): 28 to 52 s each on 16 vCPUs (AMD EPYC, Intel Xeon).", "searches for saddles and their ends with a learned potential, and not DFT (89 atoms): 28 s on one shared H100.", "rev-vdW-DF2 force constants of an adsorbate by finite differences in our DFT code (89 atoms): 1,306 s on 16 vCPUs (Intel Xeon)."]}